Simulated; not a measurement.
{"material": "amorphous Ti₀.₈Ta₀.₂O₂.₁ on 4H-SiC", "family": "amorphous insulators on GaN and silicon carbide", "design": {"channel": "4H-SiC", "host": "Ti", "guest": "Ta", "share": 0.2, "nitrogen": 0}, "what": "one periodic stack of amorphous Ti₀.₈Ta₀.₂O₂.₁ and 4H-SiC(0001), with two interfaces", "formula": "Ta6Ti24C120H24O75Si120", "method": "Quenched from the melt with the learned potential PET-MAD, and partly relaxed in r²SCAN with the channel's inner planes held. The barriers use this stack's line-up, HSE06 edges for the channel, and dielectric-dependent PBE0 edges for the vibrating glass. The channel is two mirrored halves, whose backs are capped with hydrogen and face each other across a gap.", "check_against_measurements": {"summary": "Barriers for holes were compared with 18 photoemission values from three groups, mostly of simple oxides on GaN. A change of insulator within one group's values was 0.63 eV off, against 1.03 eV for predicting no change, but among the metal oxides alone it was hardly better than predicting no change. Barriers for electrons failed the same check (1.6 eV off, no better than no change), and oxynitrides, the interface's own dipole and the other properties are unchecked.", "properties": {"barrier for holes": {"bar": "missed, with an error in a change of 0.63 eV, where 0.5 was allowed and predicting no change gives 1.03", "least_change_taken_as_resolved": "0.65 eV"}}, "failed": {"barrier for electrons": "an error in a change of 1.63 eV, against a bar of 0.50 and 1.60 for predicting no change"}}, "known_limit": "Against 12 measured cases on GaN and SiC, ten of this method's conduction edges were within about 0.8 eV, as often high as low. MgO's was about 3 eV too low, and that of an oxide of Al and Ti 1.5 eV too high. So a change in the barrier for electrons between insulators was no better than predicting none.", "caveats": ["By our own rule, a cell is partly crystallised if its cations' strongest Bragg peak is over half a perfect crystal's. Glassy ones have 0.15 to 0.4 of it, and some lie between.", "The hybrid's gaps of these glasses can miss those of real films by about 2 eV either way. Silica's is 9.9 eV against a measured 8.9 (Afanas'ev and Stesmans, 2000), and MgO's barriers on GaN are 2.3 eV for holes and 0.1 for electrons, against a measured 1.2 and 2.8 (Supardan and colleagues, 2019)."], "quench_ps": 14.1, "partly_crystallised": false, "strongest_bragg_peak_of_the_cations": 0.223, "barriers_ev": {"electrons": -0.341, "holes": 2.069}, "r2scan_gap_at_one_k_point_ev": 1.576, "largest_force_left_ev_angstrom": 0.071, "structure_from_learned_potential": {"lattice_angstrom": [[9.228, 5.328, 0.0], [-9.228, 5.328, 0.0], [0.0, 0.0, 43.322]], "sites_fractional": [["Si", 0.9951, 0.4982, 0.6326], ["Si", 0.1635, 0.8347, 0.6323], ["Si", 0.9983, 0.0004, 0.6316], ["Si", 0.1638, 0.3396, 0.6339], ["Si", 0.3301, 0.6655, 0.6324], ["Si", 0.3299, 0.165, 0.6345], ["Si", 0.5, 0.5058, 0.6333], ["Si", 0.6678, 0.8355, 0.6316], ["Si", 0.4975, 0.9949, 0.633], ["Si", 0.6695, 0.333, 0.6318], ["Si", 0.8268, 0.6667, 0.6338], ["Si", 0.8333, 0.1675, 0.6308], ["C", 0.1633, 0.6669, 0.6188], ["C", 0.3324, 0.0006, 0.6186], ["C", 0.1659, 0.1703, 0.6195], ["C", 0.3315, 0.5003, 0.6182], ["C", 0.4983, 0.8305, 0.6178], ["C", 0.4985, 0.3336, 0.6206], ["C", 0.6652, 0.6685, 0.6172], ["C", 0.8337, 0.0014, 0.6173], ["C", 0.6637, 0.163, 0.6177], ["C", 0.8323, 0.5032, 0.618], ["C", 0.9964, 0.8327, 0.6183], ["C", 0.9981, 0.3346, 0.6172], ["Si", 0.1659, 0.6666, 0.5747], ["Si", 0.3333, 0.0004, 0.5748], ["Si", 0.1668, 0.1677, 0.5751], ["Si", 0.3331, 0.5001, 0.5747], ["Si", 0.4996, 0.8324, 0.5744], ["Si", 0.4994, 0.3332, 0.5754], ["Si", 0.6664, 0.6669, 0.5743], ["Si", 0.8335, 0.0001, 0.574], ["Si", 0.6659, 0.1658, 0.5744], ["Si", 0.8333, 0.501, 0.5746], ["Si", 0.999, 0.8328, 0.5746], ["Si", 0.9999, 0.3337, 0.5742], ["C", 0.1667, 0.5, 0.56], ["C", 0.3333, 0.8333, 0.56], ["C", 0.1667, 1.0, 0.56], ["C", 0.3333, 0.3333, 0.56], ["C", 0.5, 0.6667, 0.56], ["C", 0.5, 0.1667, 0.56], ["C", 0.6667, 0.5, 0.56], ["C", 0.8333, 0.8333, 0.56], ["C", 0.6667, 1.0, 0.56], ["C", 0.8333, 0.3333, 0.56], ["C", 0.0, 0.6667, 0.56], ["C", 0.0, 0.1667, 0.56], ["Si", 0.1667, 0.5, 0.5163], ["Si", 0.3333, 0.8333, 0.5163], ["Si", 0.1667, 1.0, 0.5163], ["Si", 0.3333, 0.3333, 0.5163], ["Si", 0.5, 0.6667, 0.5163], ["Si", 0.5, 0.1667, 0.5163], ["Si", 0.6667, 0.5, 0.5163], ["Si", 0.8333, 0.8333, 0.5163], ["Si", 0.6667, 1.0, 0.5163], ["Si", 0.8333, 0.3333, 0.5163], ["Si", 0.0, 0.6667, 0.5163], ["Si", 0.0, 0.1667, 0.5163], ["C", 0.1667, 0.6667, 0.5018], ["C", 0.3333, 0.0, 0.5018], ["C", 0.1667, 0.1667, 0.5018], ["C", 0.3333, 0.5, 0.5018], ["C", 0.5, 0.8333, 0.5018], ["C", 0.5, 0.3333, 0.5018], ["C", 0.6667, 0.6667, 0.5018], ["C", 0.8333, 0.0, 0.5018], ["C", 0.6667, 0.1667, 0.5018], ["C", 0.8333, 0.5, 0.5018], ["C", 0.0, 0.8333, 0.5018], ["C", 0.0, 0.3333, 0.5018], ["Si", 0.1667, 0.6667, 0.4582], ["Si", 0.3333, 0.0, 0.4582], ["Si", 0.1667, 0.1667, 0.4582], ["Si", 0.3333, 0.5, 0.4582], ["Si", 0.5, 0.8333, 0.4582], ["Si", 0.5, 0.3333, 0.4582], ["Si", 0.6667, 0.6667, 0.4582], ["Si", 0.8333, 0.0, 0.4582], ["Si", 0.6667, 0.1667, 0.4582], ["Si", 0.8333, 0.5, 0.4582], ["Si", 0.0, 0.8333, 0.4582], ["Si", 0.0, 0.3333, 0.4582], ["C", 1.0, 0.5, 0.4438], ["C", 0.1667, 0.8333, 0.4438], ["C", 0.0, 0.0, 0.4438], ["C", 0.1667, 0.3333, 0.4438], ["C", 0.3333, 0.6667, 0.4438], ["C", 0.3333, 0.1667, 0.4438], ["C", 0.5, 0.5, 0.4438], ["C", 0.6667, 0.8333, 0.4438], ["C", 0.5, 1.0, 0.4438], ["C", 0.6667, 0.3333, 0.4438], ["C", 0.8333, 0.6667, 0.4438], ["C", 0.8333, 0.1667, 0.4438], ["Si", 1.0, 0.5, 0.4001], ["Si", 0.1667, 0.8333, 0.4001], ["Si", 0.0, 0.0, 0.4001], ["Si", 0.1667, 0.3333, 0.4001], ["Si", 0.3333, 0.6667, 0.4001], ["Si", 0.3333, 0.1667, 0.4001], ["Si", 0.5, 0.5, 0.4001], ["Si", 0.6667, 0.8333, 0.4001], ["Si", 0.5, 1.0, 0.4001], ["Si", 0.6667, 0.3333, 0.4001], ["Si", 0.8333, 0.6667, 0.4001], ["Si", 0.8333, 0.1667, 0.4001], ["C", 0.1667, 0.6667, 0.3855], ["C", 0.3333, 0.0, 0.3855], ["C", 0.1667, 0.1667, 0.3855], ["C", 0.3333, 0.5, 0.3855], ["C", 0.5, 0.8333, 0.3855], ["C", 0.5, 0.3333, 0.3855], ["C", 0.6667, 0.6667, 0.3855], ["C", 0.8333, 0.0, 0.3855], ["C", 0.6667, 0.1667, 0.3855], ["C", 0.8333, 0.5, 0.3855], ["C", 0.0, 0.8333, 0.3855], ["C", 0.0, 0.3333, 0.3855], ["H", 0.1667, 0.6667, 0.3608], ["H", 0.3333, 0.0, 0.3608], ["H", 0.1667, 0.1667, 0.3608], ["H", 0.3333, 0.5, 0.3608], ["H", 0.5, 0.8333, 0.3608], ["H", 0.5, 0.3333, 0.3608], ["H", 0.6667, 0.6667, 0.3608], ["H", 0.8333, 0.0, 0.3608], ["H", 0.6667, 0.1667, 0.3608], ["H", 0.8333, 0.5, 0.3608], ["H", 0.0, 0.8333, 0.3608], ["H", 0.0, 0.3333, 0.3608], ["Si", 0.9981, 0.5002, 0.0004], ["Si", 0.1664, 0.8338, 0.9983], ["Si", 0.9965, 0.9995, 0.9988], ["Si", 0.1654, 0.3341, 0.001], ["Si", 0.3325, 0.6719, 0.0008], ["Si", 0.3366, 0.1715, 0.9988], ["Si", 0.4984, 0.5079, 0.9989], ["Si", 0.6644, 0.8363, 0.0001], ["Si", 0.4997, 0.0053, 0.9999], ["Si", 0.6656, 0.3376, 0.9998], ["Si", 0.8316, 0.6732, 0.9986], ["Si", 0.8328, 0.1707, 0.9998], ["C", 0.1645, 0.6679, 0.0144], ["C", 0.3323, 0.0027, 0.0138], ["C", 0.1668, 0.1669, 0.0133], ["C", 0.3308, 0.503, 0.0145], ["C", 0.4997, 0.8387, 0.0147], ["C", 0.4999, 0.3393, 0.0136], ["C", 0.6653, 0.6702, 0.0147], ["C", 0.832, 0.0031, 0.0142], ["C", 0.6655, 0.1704, 0.0143], ["C", 0.8318, 0.5041, 0.0136], ["C", 0.0011, 0.8354, 0.0136], ["C", 0.9996, 0.3344, 0.0151], ["Si", 0.1661, 0.6669, 0.0579], ["Si", 0.3329, 0.0004, 0.0576], ["Si", 0.1667, 0.1661, 0.0575], ["Si", 0.333, 0.5006, 0.0581], ["Si", 0.5002, 0.8345, 0.0582], ["Si", 0.5002, 0.3346, 0.0576], ["Si", 0.6666, 0.6671, 0.0579], ["Si", 0.8331, 0.0004, 0.0578], ["Si", 0.6663, 0.167, 0.058], ["Si", 0.8328, 0.501, 0.0576], ["Si", 0.0003, 0.8336, 0.0574], ["Si", 0.0, 0.3334, 0.0583], ["C", 0.1667, 0.5, 0.0725], ["C", 0.3333, 0.8333, 0.0725], ["C", 0.1667, 1.0, 0.0725], ["C", 0.3333, 0.3333, 0.0725], ["C", 0.5, 0.6667, 0.0725], ["C", 0.5, 0.1667, 0.0725], ["C", 0.6667, 0.5, 0.0725], ["C", 0.8333, 0.8333, 0.0725], ["C", 0.6667, 1.0, 0.0725], ["C", 0.8333, 0.3333, 0.0725], ["C", 0.0, 0.6667, 0.0725], ["C", 0.0, 0.1667, 0.0725], ["Si", 0.1667, 0.5, 0.1162], ["Si", 0.3333, 0.8333, 0.1162], ["Si", 0.1667, 1.0, 0.1162], ["Si", 0.3333, 0.3333, 0.1162], ["Si", 0.5, 0.6667, 0.1162], ["Si", 0.5, 0.1667, 0.1162], ["Si", 0.6667, 0.5, 0.1162], ["Si", 0.8333, 0.8333, 0.1162], ["Si", 0.6667, 1.0, 0.1162], ["Si", 0.8333, 0.3333, 0.1162], ["Si", 0.0, 0.6667, 0.1162], ["Si", 0.0, 0.1667, 0.1162], ["C", 0.1667, 0.6667, 0.1308], ["C", 0.3333, 0.0, 0.1308], ["C", 0.1667, 0.1667, 0.1308], ["C", 0.3333, 0.5, 0.1308], ["C", 0.5, 0.8333, 0.1308], ["C", 0.5, 0.3333, 0.1308], ["C", 0.6667, 0.6667, 0.1308], ["C", 0.8333, 0.0, 0.1308], ["C", 0.6667, 0.1667, 0.1308], ["C", 0.8333, 0.5, 0.1308], ["C", 0.0, 0.8333, 0.1308], ["C", 0.0, 0.3333, 0.1308], ["Si", 0.1667, 0.6667, 0.1744], ["Si", 0.3333, 0.0, 0.1744], ["Si", 0.1667, 0.1667, 0.1744], ["Si", 0.3333, 0.5, 0.1744], ["Si", 0.5, 0.8333, 0.1744], ["Si", 0.5, 0.3333, 0.1744], ["Si", 0.6667, 0.6667, 0.1744], ["Si", 0.8333, 0.0, 0.1744], ["Si", 0.6667, 0.1667, 0.1744], ["Si", 0.8333, 0.5, 0.1744], ["Si", 0.0, 0.8333, 0.1744], ["Si", 0.0, 0.3333, 0.1744], ["C", 1.0, 0.5, 0.1888], ["C", 0.1667, 0.8333, 0.1888], ["C", 0.0, 0.0, 0.1888], ["C", 0.1667, 0.3333, 0.1888], ["C", 0.3333, 0.6667, 0.1888], ["C", 0.3333, 0.1667, 0.1888], ["C", 0.5, 0.5, 0.1888], ["C", 0.6667, 0.8333, 0.1888], ["C", 0.5, 1.0, 0.1888], ["C", 0.6667, 0.3333, 0.1888], ["C", 0.8333, 0.6667, 0.1888], ["C", 0.8333, 0.1667, 0.1888], ["Si", 1.0, 0.5, 0.2325], ["Si", 0.1667, 0.8333, 0.2325], ["Si", 0.0, 0.0, 0.2325], ["Si", 0.1667, 0.3333, 0.2325], ["Si", 0.3333, 0.6667, 0.2325], ["Si", 0.3333, 0.1667, 0.2325], ["Si", 0.5, 0.5, 0.2325], ["Si", 0.6667, 0.8333, 0.2325], ["Si", 0.5, 1.0, 0.2325], ["Si", 0.6667, 0.3333, 0.2325], ["Si", 0.8333, 0.6667, 0.2325], ["Si", 0.8333, 0.1667, 0.2325], ["C", 0.1667, 0.6667, 0.247], ["C", 0.3333, 0.0, 0.247], ["C", 0.1667, 0.1667, 0.247], ["C", 0.3333, 0.5, 0.247], ["C", 0.5, 0.8333, 0.247], ["C", 0.5, 0.3333, 0.247], ["C", 0.6667, 0.6667, 0.247], ["C", 0.8333, 0.0, 0.247], ["C", 0.6667, 0.1667, 0.247], ["C", 0.8333, 0.5, 0.247], ["C", 0.0, 0.8333, 0.247], ["C", 0.0, 0.3333, 0.247], ["H", 0.1667, 0.6667, 0.2717], ["H", 0.3333, 0.0, 0.2717], ["H", 0.1667, 0.1667, 0.2717], ["H", 0.3333, 0.5, 0.2717], ["H", 0.5, 0.8333, 0.2717], ["H", 0.5, 0.3333, 0.2717], ["H", 0.6667, 0.6667, 0.2717], ["H", 0.8333, 0.0, 0.2717], ["H", 0.6667, 0.1667, 0.2717], ["H", 0.8333, 0.5, 0.2717], ["H", 0.0, 0.8333, 0.2717], ["H", 0.0, 0.3333, 0.2717], ["O", 0.0036, 0.1183, 0.7229], ["O", 0.6704, 0.2069, 0.913], ["O", 0.2794, 0.481, 0.726], ["Ti", 0.4233, 0.8243, 0.7013], ["O", 0.001, 0.2576, 0.7815], ["O", 0.6873, 0.8505, 0.6696], ["O", 0.2417, 0.7167, 0.7206], ["O", 0.1839, 0.8271, 0.9607], ["O", 0.1739, 0.9342, 0.7322], ["O", 0.8546, 0.7553, 0.8078], ["O", 0.5306, 0.7865, 0.829], ["Ti", 0.2403, 0.8284, 0.7553], ["O", 0.4515, 0.9704, 0.73], ["O", 0.9183, 0.4979, 0.8088], ["Ti", 0.9403, 0.9734, 0.878], ["O", 0.6445, 0.7068, 0.9133], ["Ta", 0.6122, 0.1379, 0.7494], ["Ti", 0.0345, 0.2613, 0.8238], ["O", 0.305, 0.1411, 0.6726], ["O", 0.6215, 0.5833, 0.7324], ["O", 0.4853, 0.5311, 0.8366], ["O", 0.0039, 0.6695, 0.8571], ["Ti", 0.788, 0.7422, 0.7628], ["O", 0.5897, 0.1118, 0.8272], ["Ti", 0.6578, 0.6742, 0.6955], ["Ti", 0.1665, 0.5037, 0.7], ["O", 0.8035, 0.8485, 0.7219], ["O", 0.4194, 0.7822, 0.9111], ["O", 0.389, 0.8901, 0.7852], ["Ti", 0.6797, 0.7188, 0.8298], ["O", 0.9846, 0.4813, 0.9632], ["O", 0.594, 0.3752, 0.8144], ["Ti", 0.5445, 0.9413, 0.8078], ["O", 0.3704, 0.2272, 0.8433], ["O", 0.3627, 0.185, 0.961], ["Ti", 0.9192, 0.4918, 0.7631], ["O", 0.7192, 0.3883, 0.8626], ["O", 0.8601, 0.5057, 0.9141], ["Ti", 0.5533, 0.4125, 0.8567], ["O", 0.1345, 0.8592, 0.7978], ["Ta", 0.8518, 0.341, 0.9334], ["O", 0.4753, 0.3061, 0.8977], ["Ti", 0.8199, 0.8397, 0.9371], ["O", 0.7068, 0.6079, 0.862], ["O", 0.0038, 0.3369, 0.909], ["O", 0.1557, 0.8502, 0.6703], ["Ti", 0.8666, 0.6256, 0.8844], ["O", 0.2028, 0.4079, 0.8353], ["O", 0.8421, 0.1671, 0.6691], ["O", 0.3168, 0.663, 0.6704], ["O", 0.1104, 0.6433, 0.7717], ["O", 0.4054, 0.3971, 0.7704], ["Ta", 0.1624, 0.3191, 0.9201], ["O", 0.4878, 0.5249, 0.9619], ["O", 0.2376, 0.6799, 0.8326], ["Ti", 0.2763, 0.1031, 0.8765], ["O", 0.3549, 0.0233, 0.908], ["O", 0.9779, 0.4252, 0.7256], ["O", 0.3236, 0.4853, 0.9104], ["O", 0.6855, 0.0249, 0.7767], ["Ti", 0.1567, 0.9903, 0.6937], ["Ta", 0.7459, 0.3112, 0.8256], ["Ti", 0.0418, 0.9578, 0.8098], ["O", 0.1936, 0.1275, 0.7939], ["O", 0.5125, 0.5352, 0.6703], ["O", 0.9884, 0.4808, 0.6704], ["O", 0.7555, 0.2961, 0.7782], ["O", 0.9175, 0.9584, 0.7754], ["O", 0.163, 0.3239, 0.9628], ["Ti", 0.3474, 0.8539, 0.9377], ["O", 0.1612, 0.3669, 0.6711], ["Ta", 0.3965, 0.2566, 0.7951], ["Ta", 0.5024, 0.1997, 0.9295], ["O", 0.7676, 0.1114, 0.7237], ["O", 0.4921, 0.0104, 0.9608], ["Ti", 0.8252, 0.3138, 0.6949], ["O", 0.9256, 0.8113, 0.9008], ["O", 0.6811, 0.2931, 0.7226], ["O", 0.0064, 0.0898, 0.8377], ["O", 0.4635, 0.1655, 0.769], ["Ti", 0.4446, 0.5744, 0.7511], ["Ti", 0.8936, 0.1029, 0.7588], ["O", 0.8657, 0.0101, 0.9094], ["O", 0.1331, 0.9666, 0.8551], ["Ti", 0.8534, 0.0139, 0.6977], ["O", 0.884, 0.2666, 0.8414], ["O", 0.625, 0.7012, 0.7823], ["O", 0.7008, 0.3289, 0.6682], ["O", 0.7798, 0.8739, 0.8535], ["O", 0.9742, 0.9864, 0.9617], ["O", 0.9976, 0.9978, 0.6704], ["O", 0.8259, 0.695, 0.9615], ["O", 0.8539, 0.6094, 0.7545], ["O", 0.8331, 0.1911, 0.9625], ["Ti", 0.4858, 0.6606, 0.9328], ["Ti", 0.0827, 0.681, 0.8187], ["O", 0.5143, 0.7372, 0.7189], ["O", 0.3482, 0.6037, 0.783], ["O", 0.3462, 0.6949, 0.9632], ["O", 0.8051, 0.6678, 0.6712], ["O", 0.1589, 0.1636, 0.8964], ["Ti", 0.348, 0.594, 0.8238], ["O", 0.6635, 0.3282, 0.9613], ["O", 0.4906, 0.9685, 0.67], ["O", 0.658, 0.8307, 0.9622]]}, "structure_after_r2scan": {"lattice_angstrom": [[9.228, 5.328, 0.0], [-9.228, 5.328, 0.0], [0.0, 0.0, 43.322]], "sites_fractional": [["Si", 0.9982, 0.4983, 0.6321], ["Si", 0.1636, 0.834, 0.6333], ["Si", 0.9998, 0.9976, 0.6308], ["Si", 0.1649, 0.3359, 0.6333], ["Si", 0.3318, 0.6627, 0.6321], ["Si", 0.33, 0.1625, 0.6349], ["Si", 0.5006, 0.5025, 0.633], ["Si", 0.6689, 0.8331, 0.6318], ["Si", 0.4976, 0.9917, 0.6337], ["Si", 0.6706, 0.3324, 0.6321], ["Si", 0.829, 0.6646, 0.633], ["Si", 0.834, 0.1656, 0.631], ["C", 0.1658, 0.6671, 0.6191], ["C", 0.3333, 0.9988, 0.6193], ["C", 0.167, 0.1679, 0.6192], ["C", 0.3324, 0.4978, 0.618], ["C", 0.4997, 0.8288, 0.618], ["C", 0.4991, 0.3312, 0.6207], ["C", 0.666, 0.6665, 0.6172], ["C", 0.8342, 0.9997, 0.6175], ["C", 0.6639, 0.1615, 0.6184], ["C", 0.8337, 0.5011, 0.6178], ["C", 0.9976, 0.8304, 0.6178], ["C", 0.999, 0.3328, 0.6173], ["Si", 0.1663, 0.667, 0.5748], ["Si", 0.3334, 1.0, 0.5751], ["Si", 0.1671, 0.1674, 0.5749], ["Si", 0.3332, 0.4996, 0.5745], ["Si", 0.4999, 0.8321, 0.5745], ["Si", 0.4994, 0.3325, 0.5754], ["Si", 0.6664, 0.6667, 0.5743], ["Si", 0.8334, 0.9999, 0.574], ["Si", 0.6657, 0.1653, 0.5746], ["Si", 0.8336, 0.5006, 0.5744], ["Si", 0.9993, 0.8322, 0.5744], ["Si", 0.9999, 0.3332, 0.5742], ["C", 0.1667, 0.5, 0.56], ["C", 0.3333, 0.8333, 0.56], ["C", 0.1667, 1.0, 0.56], ["C", 0.3333, 0.3333, 0.56], ["C", 0.5, 0.6667, 0.56], ["C", 0.5, 0.1667, 0.56], ["C", 0.6667, 0.5, 0.56], ["C", 0.8333, 0.8333, 0.56], ["C", 0.6667, 1.0, 0.56], ["C", 0.8333, 0.3333, 0.56], ["C", 0.0, 0.6667, 0.56], ["C", 0.0, 0.1667, 0.56], ["Si", 0.1667, 0.5, 0.5163], ["Si", 0.3333, 0.8333, 0.5163], ["Si", 0.1667, 1.0, 0.5163], ["Si", 0.3333, 0.3333, 0.5163], ["Si", 0.5, 0.6667, 0.5163], ["Si", 0.5, 0.1667, 0.5163], ["Si", 0.6667, 0.5, 0.5163], ["Si", 0.8333, 0.8333, 0.5163], ["Si", 0.6667, 1.0, 0.5163], ["Si", 0.8333, 0.3333, 0.5163], ["Si", 0.0, 0.6667, 0.5163], ["Si", 0.0, 0.1667, 0.5163], ["C", 0.1667, 0.6667, 0.5018], ["C", 0.3333, 0.0, 0.5018], ["C", 0.1667, 0.1667, 0.5018], ["C", 0.3333, 0.5, 0.5018], ["C", 0.5, 0.8333, 0.5018], ["C", 0.5, 0.3333, 0.5018], ["C", 0.6667, 0.6667, 0.5018], ["C", 0.8333, 0.0, 0.5018], ["C", 0.6667, 0.1667, 0.5018], ["C", 0.8333, 0.5, 0.5018], ["C", 0.0, 0.8333, 0.5018], ["C", 0.0, 0.3333, 0.5018], ["Si", 0.1667, 0.6667, 0.4582], ["Si", 0.3333, 0.0, 0.4582], ["Si", 0.1667, 0.1667, 0.4582], ["Si", 0.3333, 0.5, 0.4582], ["Si", 0.5, 0.8333, 0.4582], ["Si", 0.5, 0.3333, 0.4582], ["Si", 0.6667, 0.6667, 0.4582], ["Si", 0.8333, 0.0, 0.4582], ["Si", 0.6667, 0.1667, 0.4582], ["Si", 0.8333, 0.5, 0.4582], ["Si", 0.0, 0.8333, 0.4582], ["Si", 0.0, 0.3333, 0.4582], ["C", 1.0, 0.5, 0.4438], ["C", 0.1667, 0.8333, 0.4438], ["C", 0.0, 0.0, 0.4438], ["C", 0.1667, 0.3333, 0.4438], ["C", 0.3333, 0.6667, 0.4438], ["C", 0.3333, 0.1667, 0.4438], ["C", 0.5, 0.5, 0.4438], ["C", 0.6667, 0.8333, 0.4438], ["C", 0.5, 1.0, 0.4438], ["C", 0.6667, 0.3333, 0.4438], ["C", 0.8333, 0.6667, 0.4438], ["C", 0.8333, 0.1667, 0.4438], ["Si", 1.0, 0.5, 0.4001], ["Si", 0.1667, 0.8333, 0.4001], ["Si", 0.0, 0.0, 0.4001], ["Si", 0.1667, 0.3333, 0.4001], ["Si", 0.3333, 0.6667, 0.4001], ["Si", 0.3333, 0.1667, 0.4001], ["Si", 0.5, 0.5, 0.4001], ["Si", 0.6667, 0.8333, 0.4001], ["Si", 0.5, 1.0, 0.4001], ["Si", 0.6667, 0.3333, 0.4001], ["Si", 0.8333, 0.6667, 0.4001], ["Si", 0.8333, 0.1667, 0.4001], ["C", 0.1667, 0.6667, 0.3855], ["C", 0.3333, 0.0, 0.3855], ["C", 0.1667, 0.1667, 0.3855], ["C", 0.3333, 0.5, 0.3855], ["C", 0.5, 0.8333, 0.3855], ["C", 0.5, 0.3333, 0.3855], ["C", 0.6667, 0.6667, 0.3855], ["C", 0.8333, 0.0, 0.3855], ["C", 0.6667, 0.1667, 0.3855], ["C", 0.8333, 0.5, 0.3855], ["C", 0.0, 0.8333, 0.3855], ["C", 0.0, 0.3333, 0.3855], ["H", 0.1667, 0.6667, 0.3608], ["H", 0.3333, 0.0, 0.3608], ["H", 0.1667, 0.1667, 0.3608], ["H", 0.3333, 0.5, 0.3608], ["H", 0.5, 0.8333, 0.3608], ["H", 0.5, 0.3333, 0.3608], ["H", 0.6667, 0.6667, 0.3608], ["H", 0.8333, 0.0, 0.3608], ["H", 0.6667, 0.1667, 0.3608], ["H", 0.8333, 0.5, 0.3608], ["H", 0.0, 0.8333, 0.3608], ["H", 0.0, 0.3333, 0.3608], ["Si", 0.999, 0.4981, 0.0006], ["Si", 0.168, 0.8318, 0.9986], ["Si", 0.9976, 0.9979, 0.9992], ["Si", 0.1669, 0.3321, 0.0009], ["Si", 0.3333, 0.6688, 0.0012], ["Si", 0.3379, 0.1694, 0.9992], ["Si", 0.4998, 0.5055, 0.9992], ["Si", 0.6658, 0.8339, 0.0003], ["Si", 0.5002, 0.0025, 0.0006], ["Si", 0.6671, 0.3358, 0.0002], ["Si", 0.833, 0.671, 0.9991], ["Si", 0.8343, 0.1683, 0.0006], ["C", 0.1653, 0.6657, 0.0144], ["C", 0.3331, 0.0009, 0.0141], ["C", 0.1678, 0.1651, 0.0133], ["C", 0.3319, 0.5007, 0.0145], ["C", 0.5007, 0.8362, 0.0147], ["C", 0.5013, 0.3376, 0.0138], ["C", 0.6666, 0.6684, 0.0148], ["C", 0.8328, 0.001, 0.0143], ["C", 0.6666, 0.1683, 0.0145], ["C", 0.8331, 0.5026, 0.0137], ["C", 0.0025, 0.834, 0.0137], ["C", 0.0013, 0.333, 0.0151], ["Si", 0.1661, 0.6663, 0.058], ["Si", 0.3328, 0.0, 0.0578], ["Si", 0.1668, 0.1657, 0.0576], ["Si", 0.3329, 0.5001, 0.0581], ["Si", 0.5004, 0.8341, 0.0582], ["Si", 0.5004, 0.3344, 0.0577], ["Si", 0.6667, 0.6668, 0.058], ["Si", 0.8331, 0.9999, 0.0579], ["Si", 0.6663, 0.1666, 0.0581], ["Si", 0.833, 0.5008, 0.0577], ["Si", 0.0007, 0.8333, 0.0575], ["Si", 0.0005, 0.3332, 0.0583], ["C", 0.1667, 0.5, 0.0725], ["C", 0.3333, 0.8333, 0.0725], ["C", 0.1667, 1.0, 0.0725], ["C", 0.3333, 0.3333, 0.0725], ["C", 0.5, 0.6667, 0.0725], ["C", 0.5, 0.1667, 0.0725], ["C", 0.6667, 0.5, 0.0725], ["C", 0.8333, 0.8333, 0.0725], ["C", 0.6667, 1.0, 0.0725], ["C", 0.8333, 0.3333, 0.0725], ["C", 0.0, 0.6667, 0.0725], ["C", 0.0, 0.1667, 0.0725], ["Si", 0.1667, 0.5, 0.1162], ["Si", 0.3333, 0.8333, 0.1162], ["Si", 0.1667, 1.0, 0.1162], ["Si", 0.3333, 0.3333, 0.1162], ["Si", 0.5, 0.6667, 0.1162], ["Si", 0.5, 0.1667, 0.1162], ["Si", 0.6667, 0.5, 0.1162], ["Si", 0.8333, 0.8333, 0.1162], ["Si", 0.6667, 1.0, 0.1162], ["Si", 0.8333, 0.3333, 0.1162], ["Si", 0.0, 0.6667, 0.1162], ["Si", 0.0, 0.1667, 0.1162], ["C", 0.1667, 0.6667, 0.1308], ["C", 0.3333, 0.0, 0.1308], ["C", 0.1667, 0.1667, 0.1308], ["C", 0.3333, 0.5, 0.1308], ["C", 0.5, 0.8333, 0.1308], ["C", 0.5, 0.3333, 0.1308], ["C", 0.6667, 0.6667, 0.1308], ["C", 0.8333, 0.0, 0.1308], ["C", 0.6667, 0.1667, 0.1308], ["C", 0.8333, 0.5, 0.1308], ["C", 0.0, 0.8333, 0.1308], ["C", 0.0, 0.3333, 0.1308], ["Si", 0.1667, 0.6667, 0.1744], ["Si", 0.3333, 0.0, 0.1744], ["Si", 0.1667, 0.1667, 0.1744], ["Si", 0.3333, 0.5, 0.1744], ["Si", 0.5, 0.8333, 0.1744], ["Si", 0.5, 0.3333, 0.1744], ["Si", 0.6667, 0.6667, 0.1744], ["Si", 0.8333, 0.0, 0.1744], ["Si", 0.6667, 0.1667, 0.1744], ["Si", 0.8333, 0.5, 0.1744], ["Si", 0.0, 0.8333, 0.1744], ["Si", 0.0, 0.3333, 0.1744], ["C", 1.0, 0.5, 0.1888], ["C", 0.1667, 0.8333, 0.1888], ["C", 0.0, 0.0, 0.1888], ["C", 0.1667, 0.3333, 0.1888], ["C", 0.3333, 0.6667, 0.1888], ["C", 0.3333, 0.1667, 0.1888], ["C", 0.5, 0.5, 0.1888], ["C", 0.6667, 0.8333, 0.1888], ["C", 0.5, 1.0, 0.1888], ["C", 0.6667, 0.3333, 0.1888], ["C", 0.8333, 0.6667, 0.1888], ["C", 0.8333, 0.1667, 0.1888], ["Si", 1.0, 0.5, 0.2325], ["Si", 0.1667, 0.8333, 0.2325], ["Si", 0.0, 0.0, 0.2325], ["Si", 0.1667, 0.3333, 0.2325], ["Si", 0.3333, 0.6667, 0.2325], ["Si", 0.3333, 0.1667, 0.2325], ["Si", 0.5, 0.5, 0.2325], ["Si", 0.6667, 0.8333, 0.2325], ["Si", 0.5, 1.0, 0.2325], ["Si", 0.6667, 0.3333, 0.2325], ["Si", 0.8333, 0.6667, 0.2325], ["Si", 0.8333, 0.1667, 0.2325], ["C", 0.1667, 0.6667, 0.247], ["C", 0.3333, 0.0, 0.247], ["C", 0.1667, 0.1667, 0.247], ["C", 0.3333, 0.5, 0.247], ["C", 0.5, 0.8333, 0.247], ["C", 0.5, 0.3333, 0.247], ["C", 0.6667, 0.6667, 0.247], ["C", 0.8333, 0.0, 0.247], ["C", 0.6667, 0.1667, 0.247], ["C", 0.8333, 0.5, 0.247], ["C", 0.0, 0.8333, 0.247], ["C", 0.0, 0.3333, 0.247], ["H", 0.1667, 0.6667, 0.2717], ["H", 0.3333, 0.0, 0.2717], ["H", 0.1667, 0.1667, 0.2717], ["H", 0.3333, 0.5, 0.2717], ["H", 0.5, 0.8333, 0.2717], ["H", 0.5, 0.3333, 0.2717], ["H", 0.6667, 0.6667, 0.2717], ["H", 0.8333, 0.0, 0.2717], ["H", 0.6667, 0.1667, 0.2717], ["H", 0.8333, 0.5, 0.2717], ["H", 0.0, 0.8333, 0.2717], ["H", 0.0, 0.3333, 0.2717], ["O", 0.0298, 0.0835, 0.7214], ["O", 0.6759, 0.1931, 0.9152], ["O", 0.2888, 0.4635, 0.7257], ["Ti", 0.4396, 0.8105, 0.7004], ["O", 0.0248, 0.2327, 0.7792], ["O", 0.6881, 0.8445, 0.6702], ["O", 0.257, 0.7042, 0.7202], ["O", 0.188, 0.8245, 0.9611], ["O", 0.1994, 0.9264, 0.7327], ["O", 0.8692, 0.7281, 0.8077], ["O", 0.5481, 0.7554, 0.8298], ["Ti", 0.2654, 0.8181, 0.7546], ["O", 0.4716, 0.9453, 0.7319], ["O", 0.9344, 0.4793, 0.8091], ["Ti", 0.9527, 0.9637, 0.8782], ["O", 0.6533, 0.7016, 0.9133], ["Ta", 0.6374, 0.113, 0.7509], ["Ti", 0.0588, 0.2375, 0.8214], ["O", 0.304, 0.139, 0.6732], ["O", 0.6332, 0.5598, 0.7311], ["O", 0.5099, 0.5043, 0.8362], ["O", 0.0297, 0.6608, 0.8583], ["Ti", 0.8028, 0.7175, 0.7624], ["O", 0.6203, 0.0832, 0.8265], ["Ti", 0.6613, 0.6568, 0.6952], ["Ti", 0.1774, 0.4923, 0.7001], ["O", 0.8117, 0.8281, 0.7217], ["O", 0.4273, 0.7772, 0.9118], ["O", 0.4086, 0.8606, 0.7861], ["Ti", 0.6988, 0.6888, 0.8299], ["O", 0.9857, 0.4775, 0.9633], ["O", 0.6165, 0.3503, 0.8136], ["Ti", 0.5673, 0.91, 0.8075], ["O", 0.3938, 0.2024, 0.8437], ["O", 0.3657, 0.1803, 0.9614], ["Ti", 0.9438, 0.4773, 0.7635], ["O", 0.7188, 0.3356, 0.8629], ["O", 0.8638, 0.4955, 0.9129], ["Ti", 0.574, 0.3817, 0.8575], ["O", 0.1585, 0.8377, 0.8015], ["Ta", 0.859, 0.3321, 0.9339], ["O", 0.4853, 0.2936, 0.8985], ["Ti", 0.8249, 0.8356, 0.938], ["O", 0.7314, 0.5772, 0.8627], ["O", 0.0111, 0.3304, 0.9096], ["O", 0.1531, 0.8499, 0.6712], ["Ti", 0.8958, 0.6332, 0.8862], ["O", 0.2309, 0.3713, 0.8344], ["O", 0.8419, 0.1664, 0.6697], ["O", 0.3244, 0.6531, 0.6703], ["O", 0.129, 0.6286, 0.7717], ["O", 0.425, 0.3698, 0.7686], ["Ta", 0.1713, 0.3126, 0.92], ["O", 0.4924, 0.5223, 0.9622], ["O", 0.2496, 0.6378, 0.8338], ["Ti", 0.288, 0.0916, 0.8776], ["O", 0.3594, 0.0126, 0.9091], ["O", 0.9919, 0.412, 0.7245], ["O", 0.3301, 0.48, 0.9103], ["O", 0.7086, 0.9951, 0.7768], ["Ti", 0.1613, 0.9925, 0.696], ["Ta", 0.7667, 0.2839, 0.8252], ["Ti", 0.0638, 0.9346, 0.8106], ["O", 0.2144, 0.1058, 0.7957], ["O", 0.5126, 0.525, 0.6703], ["O", 0.9956, 0.4843, 0.6702], ["O", 0.7795, 0.2725, 0.7778], ["O", 0.9442, 0.9273, 0.7742], ["O", 0.1674, 0.3198, 0.9626], ["Ti", 0.3496, 0.8444, 0.9383], ["O", 0.1613, 0.3567, 0.6708], ["Ta", 0.4204, 0.236, 0.795], ["Ta", 0.5088, 0.1891, 0.9315], ["O", 0.7916, 0.0796, 0.7255], ["O", 0.4933, 0.0052, 0.9613], ["Ti", 0.8376, 0.3195, 0.6919], ["O", 0.9452, 0.8115, 0.9037], ["O", 0.6938, 0.2564, 0.7221], ["O", 0.009, 0.0614, 0.8359], ["O", 0.4848, 0.1368, 0.7707], ["Ti", 0.4569, 0.5478, 0.7503], ["Ti", 0.9224, 0.072, 0.7574], ["O", 0.8709, 0.0021, 0.9079], ["O", 0.144, 0.9532, 0.8567], ["Ti", 0.857, 0.9902, 0.6974], ["O", 0.9187, 0.2581, 0.8401], ["O", 0.6401, 0.6759, 0.7817], ["O", 0.7042, 0.3357, 0.6688], ["O", 0.7955, 0.8401, 0.8547], ["O", 0.9756, 0.9841, 0.962], ["O", 0.9992, 0.9912, 0.669], ["O", 0.8293, 0.6909, 0.9618], ["O", 0.8677, 0.5848, 0.754], ["O", 0.8375, 0.1854, 0.9631], ["Ti", 0.4936, 0.6567, 0.9328], ["Ti", 0.1023, 0.6551, 0.8202], ["O", 0.5232, 0.7144, 0.7189], ["O", 0.3632, 0.5719, 0.7833], ["O", 0.3485, 0.6893, 0.9634], ["O", 0.8097, 0.6624, 0.6705], ["O", 0.1691, 0.1563, 0.8961], ["Ti", 0.3684, 0.5635, 0.8241], ["O", 0.6672, 0.325, 0.9617], ["O", 0.4905, 0.96, 0.6707], ["O", 0.6623, 0.8276, 0.9621]]}, "definitions": "The barrier for holes is the channel's valence edge less the insulator's, and that for electrons is the insulator's conduction edge less the channel's. By our own rule, the glass's valence edge passes over one filled level for every 20 anions, which in oxides usually puts it 0.2 to 0.7 eV under the highest, and with nitrogen can put it further. Its conduction edge passes over up to as many empty levels that are spread over fewer than ten atoms.", "run_times": ["r²SCAN and HSE06 on the channel's crystal (8 atoms): 8 s on 16 vCPUs (Intel Xeon).", "melt, quench and vibrations of the glass with PET-MAD, 6 runs (93 atoms): 1,829 to 2,070 s each on 4 vCPUs (AMD EPYC).", "r²SCAN relaxation of the glass in the DFT code, 6 runs (93 atoms): 192 to 493 s each on 16 vCPUs (AMD EPYC, Intel Xeon).", "levels of the glass in the DFT code, once with HSE06 and twice with dielectric-dependent PBE0, 6 runs (93 atoms): 245 to 669 s each on 16 vCPUs (AMD EPYC, Intel Xeon).", "melt and quench of the insulator on the channel with PET-MAD, 10 runs (273 atoms): 1,350 to 2,821 s each on 16 vCPUs (AMD EPYC).", "r²SCAN relaxation of the stack in the DFT code, 10 runs (369 atoms): 240 to 764 s each on 16 vCPUs (Intel Xeon)."]}